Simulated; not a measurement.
{"title": "H₂O breaking the C–Si back bond of (*Si)₃CH, on 4H-SiC(000-1), with one H on each top C atom", "sort": "cleavage of a back bond", "process": "chemical etching, by neutral molecules or atoms in a vacuum, with no ions, light or solvent", "equation": "(*Si)₃CH + H₂O(g) → (*Si)₂CH₂ + *Si(OH)", "notation": "A star marks an atom that is bound to the rest of the solid, a dot a dangling bond, and (g) one molecule or atom in the gas.", "surface": "4H-SiC(000-1), with one H on each top C atom.", "molecules": ["H₂O, water"], "series": [{"series": "A molecule breaks one of a surface atom's bonds (the proton's relay: none; the surface: 4H-SiC(000-1), with one H on each top C atom; the site: 1; the bond: to *Si (a back bond), with H going to the reacting atom; the atom's end groups: H; the atom's bonds to the solid: 3)", "what_changes": "the etchant", "here": "H₂O"}, {"series": "A molecule breaks one of a surface atom's bonds (the etchant: H₂O; the proton's relay: none; the atom's end groups: H; the atom's bonds to the solid: 3; the kind of bond: one to the solid)", "what_changes": "the surface and its site, and where an atom has unlike bonds the one that breaks", "here": "4H-SiC(000-1), with one H on each top C atom; site 1; (*Si)₃CH; bond to *Si (a back bond), with H going to the reacting atom"}], "method": {"slab": "The slab was cut from the bulk crystal, with 4 bilayers and an H-capped back. The lowest bilayer and its H are held. For this record DFT relaxed all but the 36 held atoms of the slab's 120 (Si₄₈C₄₈H₂₄), in a periodic cell of 10.65 by 10.65 Å at 120° (0.98 nm²) that is 27.5 Å high. The cell's sides and the held atoms' places were set beforehand, with our DFT code, another plane-wave PAW code.", "dft": "Plane-wave PAW DFT in VASP 6.6.1, with a cutoff of 500 eV, the Γ point alone, Gaussian smearing of 0.01 eV and a dipole correction. Each gas is one molecule in a box, at the same cutoff. The PAW datasets are VASP's C_GW_new, H_GW, O_GW_new and Si, whose projectors are applied in real space on slabs. Structures were converged on r²SCAN+rVV10's own forces, to 0.03 eV/Å unless a doubt says otherwise, by our optimiser, in which a learned potential only chooses the next point. Each energy is then a single point from a fresh start, with its total moment held at a whole number. Where a closed shell on a slab had orbitals that polarise easily, or a narrow gap, a start with opposed moments was tried too, and a triplet if that won, if the gap was narrow or, in r²SCAN+rVV10, if one atom had filled and empty levels close together. A molecule with a small gap was tried at other total moments. Other methods began from r²SCAN+rVV10's moments, and on a slab kept an open shell's total. The lowest state is given, and that search can miss a lower one. The values in HSE06-D3(BJ), rev-vdW-DF2 and RPBE are such single points on r²SCAN+rVV10's structures, and not those methods' own minima or saddles. RPBE has no dispersion term, so can put a state that dispersion binds, as it does a large adsorbed molecule, far too high. Short launches in RPBE start each run, seed its spins, and print the charges of r²SCAN+rVV10's orbitals, which they then hold still. Their energies and forces, of which VASP can warn, aren't used. HSE06's exact exchange is on VASP's coarser grid (PRECFOCK = Fast), which by an estimate puts about 1% of such cases off by 0.02 to 0.05 eV, or over 10% of a small value.", "search": "Paths were searched with the potential PET-MAD (PET-MAD-S 1.6, learned from r²SCAN without spin), with D3(BJ) added. From 3 choices of reacting atoms it relaxed 286 poses with the bonds half made, tried to climb from 4 of them to saddles, and drove the bonds from 30 other starts, and found 24 paths, repeats included. One of the lowest paths was then tried in DFT. A path, or another reaction altogether, may exist. Beside those counts, a second search from 24 new starts, with another learned potential, offered DFT no further path.", "zero_point_terms": "They are harmonic, from the vibrations of 13 atoms at and around the reacting bonds, with all the others held. DFT's are from central differences of 0.03 Å, which soften the turning of an X–H, so that a free H₂'s or HF's reads up to about 200i cm⁻¹. "}, "known_errors": ["Where 17 saddles from the same search were set against experiments, mostly for small molecules on silicon and metals, r²SCAN+rVV10's energy from the gas was off by 0.38 eV on average (70% of their mean size), and too low in 16. Against seven measured activation energies of eliminations from silanes, halodisilanes and germanes in the gas, r²SCAN+rVV10 with zero-point terms was off by 0.18 eV on average (8%), and missed our mark on the changes between like reactions (0.28 eV off, or about 100% of their mean size). On those molecules ωB97M-V (7%) and CCSD(T) (5%) met our marks. The highest step of one atom's removal didn't predict the measured activation energies of eight whole etches of Si and SiO₂, and missed our mark. Three of those, all by halogens or their atoms, had a stage for which no path to a stable product was found, and the other five were off by 0.8 eV on average (about 80%). These checks, and any counts of repeated searches, are from calculations in our DFT code, another code. The quickest 26 of 28 steps that were searched afresh in both codes had the same sort of outcome, though in one a search found only a part of the path. Their r²SCAN+rVV10 barriers and other energies differed by a mean 0.018 eV (under 2%), and by at most 0.05 eV but for two reaction energies (0.13 and 0.28 eV), whose searches probably found different products. The other 2 weren't compared.", "In a random 44 steps with a whole barrier, a harder search from another seed moved that by a mean 0.04 eV (3%), and lowered no highest saddle by over 0.05 eV, but in two it found only a barrier 0.3 or 0.5 eV (5 or 48%) higher. Of eight with a partial or stray path, it lowered one by 1.05 eV (75% of those barriers' mean). Of 11 with no barrier, it gave a saddle in one. ", "Energies are electronic ones, extrapolated to no smearing, with no zero-point, thermal or entropy terms and no spin–orbit coupling. They hold for this slab and coverage, and the slab's size wasn't varied for this case."], "reacting_bonds": {"mechanism_searched": "The reacting C atom gains H, and the Si atom from which it parts gains OH.", "where_the_product's_search_began": "directly", "bonds_to_form": ["C85–H122", "Si82–O121"], "bonds_to_break": ["H122–O121", "C85–Si82"]}, "outcome": "No path for this step was found, so the barrier is unknown. The search ended thus: “It reacted in another way first.” The product is the lowest that a separate search with the potential found, relaxed by DFT.", "values": [{"quantity": "barrier", "definition": "No path was found.", "eV": null}, {"quantity": "adsorption energy", "definition": "The energy of the adsorbed complex less that of the reactants apart. It's negative where the gas binds, before it reacts. Only places near the reacting sites were searched.", "eV": {"r²SCAN+rVV10": -0.16, "HSE06-D3(BJ)": -0.16, "rev-vdW-DF2": -0.14, "RPBE": 0.06}, "agreement": "The slab's 3 methods with dispersion agree on the sign, and span 0.02 eV, or 12% of r²SCAN+rVV10's value. RPBE, without dispersion, has the opposite sign to r²SCAN+rVV10.", "zero_point_term_to_add_eV": {"r²SCAN+rVV10": 0.03}}, {"quantity": "reaction energy", "definition": "The energy of the surface after the step less that of the reactants apart. It's negative where the step releases energy.", "eV": null, "withheld_because": ["The surface after the step isn't the equation's product, since C85–Si82 and H122–O121 formed, and Si82–O121 and C85–H122 parted again as it relaxed."]}], "states": {"about": "All of these are r²SCAN+rVV10's, unless a key names another method. An atom's number is its place in the cell, and a bonded neighbour is any atom within about 1.3 times the sum of the covalent radii, which at a saddle can be a mere contact. Energies count from the surface before the step, with any arriving gas far away. Stiff vibrations are the harmonic ones above 1300 cm⁻¹, of the atoms around the reacting bonds alone. A slab's gap and edges are those of the whole thin slab at its k-points, surface states and underside included, so they aren't the material's own. Where a molecule has no bound empty level, its LUMO is a state of its box. The dipole is the whole cell's, and is positive where its positive end is on top. Bader's charges are from VASP's smooth valence density, in basins that critic2 found, and in tests lay up to 0.23 e from those of our DFT code (about 6% of Si's, and 10% of H's). ", "in_order": [{"state": "the surface before the step", "is": "a minimum", "lengths_Å": {"C85–Si82": 1.87}, "stiff_vibrations_per_cm": [2985, 2985, 2987], "bonded_neighbours_Å": {"Si82": "C85 1.87, C94 1.87, C96 1.87, C70 1.89", "C85": "H109 1.10, Si82 1.87, Si73 1.87, Si83 1.87"}, "bader_charges_e": {"Si82": 2.78, "C85": -2.11}, "gap_eV": {"r²SCAN+rVV10": 2.93, "HSE06-D3(BJ)": 3.52}, "band_edges_from_the_vacuum_eV": {"r²SCAN+rVV10": {"highest_filled": -4.09, "lowest_empty": -1.16}, "HSE06-D3(BJ)": {"highest_filled": -4.45, "lowest_empty": -0.93}}, "dipole_e_Å": 1.14}, {"state": "the arriving gas", "is": "a molecule of H₂O", "lengths_Å": {"H122–O121": 0.96}, "stiff_vibrations_per_cm": [1629, 3778, 3882], "bonded_neighbours_Å": {"O121": "H122 0.96, H123 0.96", "H122": "O121 0.96"}, "bader_charges_e": {"O121": -1.25, "H122": 0.62}, "homo_lumo_gap_eV": {"r²SCAN+rVV10": 7.19, "HSE06-D3(BJ)": 7.95}}, {"state": "the adsorbed complex", "is": "a minimum off the path, the lowest that was found with the gas whole, which may lie at another site", "energy_eV": -0.16, "lengths_Å": {"H122–O121": 0.96, "H122–H120": 2.0, "H122–H112": 2.17}, "stiff_vibrations_per_cm": [1622, 2971, 2982, 2992, 3735, 3849], "bonded_neighbours_Å": {"H112": "C88 1.10", "H120": "C96 1.10", "O121": "H123 0.96, H122 0.96", "H122": "O121 0.96"}, "bader_charges_e": {"H112": 0.05, "H120": -0.01, "O121": -1.26, "H122": 0.63, "sum over the atoms from the gas": -0.01}, "gap_eV": {"r²SCAN+rVV10": 2.93, "HSE06-D3(BJ)": 3.52}, "dipole_e_Å": 1.04}, {"state": "the surface after the step", "is": "a minimum", "lengths_Å": {"C85–H122": 2.82, "Si82–O121": 3.82, "H122–O121": 0.96, "C85–Si82": 1.88}, "stiff_vibrations_per_cm": [1623, 2967, 2991, 2993, 3743, 3852], "bonded_neighbours_Å": {"Si82": "C96 1.87, C94 1.87, C85 1.88, C70 1.89", "C85": "H109 1.10, Si73 1.88, Si83 1.88, Si82 1.88", "O121": "H123 0.96, H122 0.96", "H122": "O121 0.96"}, "bader_charges_e": {"Si82": 2.77, "C85": -2.08, "O121": -1.23, "H122": 0.61, "sum over the atoms from the gas": -0.01}, "gap_eV": {"r²SCAN+rVV10": 2.93, "HSE06-D3(BJ)": 3.52}, "band_edges_from_the_vacuum_eV": {"r²SCAN+rVV10": {"highest_filled": -4.21, "lowest_empty": -1.28}, "HSE06-D3(BJ)": {"highest_filled": -4.59, "lowest_empty": -1.08}}, "dipole_e_Å": 1.07}]}, "structures": {"about": "Positions in Å of the reacting groups and the atoms that hold them, with the vacuum along +z. The minima and saddles are r²SCAN+rVV10's. The slab is periodic in its plane, so two bonded atoms may be printed a cell apart.", "the surface before the step": "C70 7.10 3.07 13.15; Si73 9.76 4.61 15.04; Si82 7.10 3.07 15.04; Si83 7.10 6.15 15.04; C85 7.99 4.61 15.64; C94 5.33 3.07 15.64; C96 7.99 1.54 15.64; H109 7.99 4.61 16.74", "the surface after the step": "C70 7.10 3.08 13.16; Si73 9.77 4.61 15.04; Si82 7.10 3.07 15.05; Si83 7.10 6.15 15.04; C85 7.99 4.61 15.64; C94 5.32 3.07 15.64; C96 7.99 1.53 15.64; H109 8.01 4.66 16.74; O121 7.01 2.88 18.86; H122 7.25 3.32 18.04; H123 7.72 3.10 19.47"}, "notes_on_the_results": {"doubts": ["It ends on a hexagonally stacked bilayer, which is one of this polytype's two sorts of terrace."]}, "run_times": ["search for the step's paths with the learned potential PET-MAD and D3(BJ), 2 runs (123 atoms): 3,604 to 3,649 s each on 16 vCPUs (Intel Xeon).", "starts for a second search with the learned potential PET-MAD and D3(BJ), 2 runs (123 atoms): 168 to 230 s each on 8 vCPUs (AMD EPYC, Intel Xeon).", "searches for saddles and their ends with a learned potential, and not DFT, 2 runs (123 atoms): 37 to 53 s each on one shared H100.", "r²SCAN+rVV10 relaxation in VASP, with the learned potential PET-MAD choosing the steps, 6 runs (120 to 123 atoms): 210 to 16,625 s each on 32 vCPUs (AMD EPYC, Intel Xeon).", "r²SCAN+rVV10 single point in VASP, after a rough start in RPBE, 6 runs (120 to 123 atoms): 173 to 304 s each on 32 vCPUs (AMD EPYC, Intel Xeon).", "r²SCAN+rVV10 relaxation of a molecule in VASP, with the learned potential PET-MAD choosing the steps (3 atoms): 79 s on 8 vCPUs (AMD EPYC).", "r²SCAN+rVV10 single point of a molecule in VASP, after a rough start in RPBE (3 atoms): 91 s on 8 vCPUs (AMD EPYC).", "r²SCAN+rVV10 search for saddles and their ends in VASP, with the learned potential PET-MAD choosing the steps, 2 runs (123 atoms): 3,862 to 4,879 s each on 32 vCPUs (AMD EPYC, Intel Xeon).", "search for the lowest product with the learned potential PET-MAD and D3(BJ) (123 atoms): 448 s on 16 vCPUs (Intel Xeon).", "rev-vdW-DF2 single point of a molecule in VASP, after a rough start in RPBE (3 atoms): 38 s on 8 vCPUs (Intel Xeon).", "RPBE single point of a molecule in VASP, after a rough start in RPBE (3 atoms): 19 s on 8 vCPUs (Intel Xeon).", "HSE06-D3(BJ) single point of a molecule in VASP, after a rough start in RPBE (3 atoms): 25 s on 8 vCPUs (Intel Xeon).", "rev-vdW-DF2 single point in VASP, after a rough start in RPBE, 4 runs (120 to 123 atoms): 97 to 236 s each on 16 vCPUs (AMD EPYC).", "RPBE single point in VASP, after a rough start in RPBE, 4 runs (120 to 123 atoms): 86 to 225 s each on 16 vCPUs (AMD EPYC).", "HSE06-D3(BJ) single point in VASP, after a rough start in RPBE, 4 runs (120 to 123 atoms): 259 to 362 s each on 32 vCPUs (AMD EPYC, Intel Xeon).", "r²SCAN+rVV10 force constants by finite differences in VASP, 4 runs (120 to 123 atoms): 2,902 to 5,848 s each on 32 vCPUs (AMD EPYC).", "r²SCAN+rVV10 force constants by finite differences in VASP (3 atoms): 425 s on 8 vCPUs (Intel Xeon)."]}